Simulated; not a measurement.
{"material": "amorphous SiO₂/largely crystalline HfO₂ with an oxide layer of 75% V and 25% Ge", "family": "dipole layers between amorphous silica and largely crystalline hafnia", "design": {"dopant": "Ge", "codopant": "V", "share": 75}, "added_cations_1e14_per_cm2": {"Ge": 1.81, "V": 5.44}, "method": "Learned potentials made this structure. NEP89 quenched the two films, and PET-MAD relaxed them, and then, with every mass set to 25 u, melted the middle of the stack at 5000 K, held it at 3200 K for 4.5 ps, cooled it to 1400 K in 9 ps and then to 100 K, and relaxed it. r²SCAN at 500 eV (PAW, Γ point, dipole correction) then relaxed it for up to 12 steps, towards 0.12 eV/Å. Atoms tagged 0 stayed where the potentials put them, and those tagged 2 moved as one body. The undoped stacks' and crystalline oxides' values were calculated beforehand in the DFT code, with the same PAW files. A threshold shift is the vacuum step of a blank, which is the same stack with a layer of HfO₂, less this stack's.", "check_against_measurements": "This method missed its check: for six elements, differences between mean shifts were 0.32 V off, where 0.25 was allowed and predicting no change gives 0.44. That supports a large change's direction, and not its size. The other quantities are unchecked. No measured shift was compared for Ge. No measured shift was compared for V.", "limits": "There is no silicon channel, gate metal or fixed charge, and the layer was put at the interface by hand. The potentials have no explicit long-range electrostatics. PET-MAD's energies favour large dipoles more than r²SCAN's do, so it probably exaggerates differences between layers. The slab's free faces can set its gap. The melt's height is fixed by an assumed volume for each oxide, which the added thickness mostly repeats.", "note": "This is one small glass. Its step scatters from glass to glass by 0.6 to 1.2 V, depending on the layer, so only the mean of many is a prediction. A state's shares are as the DFT code divides it among the atoms, and another division would give other shares.", "zero_of_the_shifts": "The blank only adds HfO₂ to HfO₂, which should shift nothing, yet its vacuum step lies 0.26 ± 0.05 V from that of the stack with no layer, for an unknown cause. So the zero of these shifts is unsure by about that much, and those from the blank were mostly more negative than the measured ones.", "threshold_shift_of_all_cells_V": {"mean": -0.283, "standard_error": 0.065, "cells": 126, "mean_from_the_stack_with_no_layer": -0.012}, "r2SCAN": {"vacuum_step_hafnia_less_silica_eV": -1.6, "slab_gap_eV": 1.783, "highest_filled_state_shares": {"O": 0.92, "Si": 0.0, "Hf": 0.07, "V": 0.0, "Ge": 0.0}, "lowest_empty_state_shares": {"O": 0.24, "Si": 0.0, "Hf": 0.01, "V": 0.75, "Ge": 0.0}, "threshold_shift_V": -0.306, "largest_force_left_eV_per_angstrom": 0.068, "dopants": {"Ge": {"effective_coordination_number": 3.97, "oxygen_bond_angstrom": 1.758, "share_of_its_oxygens_on_Si": 0.33, "share_of_its_oxygens_on_Hf": 0.17}, "V": {"effective_coordination_number": 3.81, "oxygen_bond_angstrom": 1.724, "share_of_its_oxygens_on_Si": 0.1, "share_of_its_oxygens_on_Hf": 0.57}}, "Si_O_Si_bridges": 44, "oxygens_on_one_Si": 8, "O_O_bonds": 0}, "structure_from_the_learned_potentials": {"cell_angstrom": [10.5, 10.5, 30.0], "elements": "O O O O O Si O Si O O O O Si O Si O Si O Si O O O O Si O Si Si Si O Si O O O Si O Si Si O Si Si O O Si O O Si O Si O O O O O O O Si Si O O O O Si O O O O O O Si O O Si O Hf O O O O Hf Hf O O Hf O O Hf O O Hf O Hf O O O O O Hf O Hf O O O O O O O Hf O O O Hf Hf Hf O O Hf O Hf Hf O O O Hf Hf Hf O O O O O O Hf Hf Hf O O Hf O O O O O O Hf O O O O V O V V O O O O O O O O O O V Ge Ge V O O V O O", "tags": "000101110101011001100000000101101110000000101101110011000101111110111101122221211211221121212222121122221221211221121212221111222112111211111212111111111111111111111111111", "positions_angstrom": [[1.98, 3.914, 7.986], [7.871, 2.614, 8.104], [5.545, 5.747, 6.608], [5.291, 8.066, 10.454], [4.013, 0.08, 6.028], [2.33, 1.032, 12.228], [3.184, 3.935, 10.46], [8.844, 4.538, 11.96], [9.98, 6.447, 5.226], [8.411, 1.466, 10.298], [4.756, 4.007, 8.376], [6.298, 0.334, 11.62], [0.583, 4.335, 8.716], [7.305, 9.633, 9.607], [3.77, 7.979, 10.993], [0.914, 9.46, 8.966], [7.845, 2.907, 6.489], [1.517, 2.175, 13.033], [2.156, 10.338, 9.545], [8.814, 4.104, 5.968], [8.344, 1.584, 5.654], [6.611, 7.559, 8.285], [1.002, 4.284, 5.573], [5.262, 9.753, 6.644], [1.362, 9.98, 6.452], [8.335, 0.04, 6.176], [10.143, 5.045, 6.067], [3.366, 9.177, 13.738], [5.351, 8.254, 6.021], [5.96, 4.344, 12.483], [2.283, 10.174, 13.078], [2.798, 0.661, 8.28], [6.425, 7.53, 18.531], [7.706, 0.122, 10.81], [3.888, 1.455, 12.288], [9.176, 7.733, 5.865], [5.084, 4.227, 6.806], [10.095, 8.07, 7.162], [2.203, 3.553, 6.398], [0.196, 9.522, 7.517], [6.27, 3.27, 6.238], [4.989, 9.603, 8.231], [5.367, 1.64, 11.685], [9.394, 0.018, 7.431], [9.677, 3.376, 12.724], [4.693, 3.742, 9.939], [2.123, 1.965, 6.093], [2.285, 5.203, 10.941], [8.811, 10.017, 11.799], [5.606, 4.68, 10.91], [6.756, 10.362, 6.515], [8.835, 9.25, 5.247], [3.031, 6.608, 10.578], [3.78, 8.104, 12.607], [10.26, 2.956, 8.889], [2.582, 0.539, 6.68], [6.294, 7.138, 6.738], [3.084, 9.271, 10.308], [7.734, 7.048, 6.057], [4.796, 4.808, 13.479], [8.514, 4.053, 10.439], [0.171, 2.71, 13.802], [10.438, 7.696, 19.116], [2.027, 5.011, 12.495], [1.757, 0.894, 10.72], [10.331, 5.324, 7.669], [5.18, 2.207, 10.176], [0.907, 5.1, 10.085], [8.75, 2.772, 9.447], [6.116, 2.717, 12.614], [3.7, 4.014, 5.99], [6.02, 8.746, 9.191], [7.468, 2.914, 18.608], [1.771, 7.356, 23.246], [5.268, 0.673, 24.774], [0.02, 0.986, 22.947], [5.267, 3.48, 24.711], [2.762, 8.63, 15.084], [8.771, 2.106, 23.241], [1.807, 0.771, 19.208], [6.809, 5.453, 16.74], [1.768, 0.673, 24.769], [1.308, 6.309, 19.252], [2.833, 2.499, 18.831], [5.272, 8.733, 24.72], [5.272, 7.357, 23.25], [8.989, 0.807, 17.094], [6.745, 8.334, 15.896], [3.521, 10.022, 24.345], [1.701, 7.434, 21.122], [0.022, 10.024, 24.343], [3.626, 3.516, 16.011], [3.52, 0.987, 22.953], [8.771, 5.92, 24.771], [5.266, 5.919, 24.773], [7.024, 8.765, 22.768], [0.619, 5.476, 16.032], [0.02, 6.239, 22.951], [8.676, 1.215, 19.079], [3.066, 7.617, 18.952], [1.769, 5.92, 24.767], [3.52, 6.24, 22.951], [1.767, 3.48, 24.706], [7.02, 6.241, 22.958], [7.746, 7.743, 13.274], [3.514, 3.51, 22.756], [0.018, 4.769, 24.336], [1.81, 4.693, 17.715], [0.02, 8.76, 22.765], [2.078, 4.784, 20.568], [3.545, 3.511, 20.587], [3.516, 4.77, 24.337], [5.269, 2.105, 23.244], [8.748, 2.594, 20.938], [5.812, 5.186, 20.894], [7.022, 10.023, 24.349], [5.325, 2.448, 21.008], [1.769, 2.105, 23.238], [6.827, 6.873, 20.403], [1.774, 8.731, 24.715], [8.769, 3.481, 24.71], [0.015, 3.511, 22.753], [2.699, 8.373, 17.021], [0.25, 3.472, 20.616], [10.295, 8.724, 20.692], [6.809, 0.235, 19.009], [7.018, 3.514, 22.758], [7.02, 0.991, 22.96], [8.772, 8.732, 24.723], [9.459, 4.643, 17.275], [5.171, 7.787, 21.08], [7.018, 4.77, 24.342], [6.897, 3.59, 20.589], [3.35, 8.658, 20.621], [9.261, 10.271, 20.178], [8.775, 0.674, 24.77], [2.95, 4.394, 14.134], [1.94, 2.226, 21.107], [4.984, 1.818, 17.928], [9.844, 1.509, 14.533], [0.126, 1.987, 19.132], [3.529, 8.763, 22.764], [2.316, 5.879, 15.085], [8.772, 7.359, 23.251], [7.461, 4.875, 12.761], [10.266, 5.076, 19.76], [6.461, 0.927, 16.002], [4.822, 9.722, 16.955], [7.893, 4.444, 17.718], [7.756, 10.346, 14.472], [8.402, 1.388, 15.616], [5.951, 9.925, 15.517], [9.655, 5.944, 12.064], [4.468, 7.02, 16.693], [10.146, 8.485, 13.676], [7.697, 5.264, 19.238], [1.909, 10.09, 17.67], [8.004, 2.936, 15.872], [1.593, 9.903, 20.605], [3.941, 10.417, 19.597], [4.341, 4.469, 18.735], [8.622, 7.46, 21.143], [5.224, 0.323, 18.402], [9.309, 6.905, 13.489], [8.603, 9.301, 13.358], [6.088, 7.071, 16.925], [0.884, 3.708, 14.871], [1.22, 7.064, 17.137], [3.269, 3.757, 17.642], [4.808, 9.936, 14.22], [9.601, 6.026, 14.931]]}, "structure_after_r2SCAN": {"cell_angstrom": [10.5, 10.5, 30.0], "elements": "O O O O O Si O Si O O O O Si O Si O Si O Si O O O O Si O Si Si Si O Si O O O Si O Si Si O Si Si O O Si O O Si O Si O O O O O O O Si Si O O O O Si O O O O O O Si O O Si O Hf O O O O Hf Hf O O Hf O O Hf O O Hf O Hf O O O O O Hf O Hf O O O O O O O Hf O O O Hf Hf Hf O O Hf O Hf Hf O O O Hf Hf Hf O O O O O O Hf Hf Hf O O Hf O O O O O O Hf O O O O V O V V O O O O O O O O O O V Ge Ge V O O V O O", "tags": "000101110101011001100000000101101110000000101101110011000101111110111101122221211211221121212222121122221221211221121212221111222112111211111212111111111111111111111111111", "positions_angstrom": [[1.98, 3.914, 7.986], [7.871, 2.614, 8.104], [5.545, 5.747, 6.608], [5.259, 8.039, 10.446], [4.013, 0.08, 6.028], [2.264, 1.014, 12.248], [3.143, 3.947, 10.451], [8.785, 4.554, 11.963], [9.98, 6.447, 5.226], [8.379, 1.458, 10.3], [4.756, 4.007, 8.376], [6.224, 0.355, 11.637], [0.583, 4.335, 8.716], [7.276, 9.616, 9.667], [3.747, 7.976, 11.008], [0.914, 9.46, 8.966], [7.845, 2.907, 6.489], [1.385, 2.105, 13.051], [2.152, 10.339, 9.546], [8.814, 4.104, 5.968], [8.344, 1.584, 5.654], [6.611, 7.559, 8.285], [1.002, 4.284, 5.573], [5.262, 9.753, 6.644], [1.362, 9.98, 6.452], [8.335, 0.04, 6.176], [10.143, 5.045, 6.067], [3.308, 9.149, 13.761], [5.351, 8.254, 6.021], [5.898, 4.356, 12.496], [2.235, 10.144, 13.083], [2.798, 0.661, 8.28], [6.294, 7.53, 18.599], [7.646, 0.141, 10.85], [3.809, 1.492, 12.341], [9.176, 7.733, 5.865], [5.084, 4.227, 6.806], [10.095, 8.07, 7.162], [2.203, 3.553, 6.398], [0.196, 9.522, 7.517], [6.27, 3.27, 6.238], [4.989, 9.603, 8.231], [5.286, 1.656, 11.713], [9.394, 0.018, 7.431], [9.615, 3.411, 12.756], [4.651, 3.749, 9.938], [2.123, 1.965, 6.093], [2.243, 5.199, 10.96], [8.722, 10.082, 11.903], [5.556, 4.684, 10.922], [6.756, 10.362, 6.515], [8.835, 9.25, 5.247], [2.986, 6.61, 10.623], [3.766, 8.102, 12.625], [10.26, 2.956, 8.889], [2.582, 0.539, 6.68], [6.294, 7.138, 6.738], [3.074, 9.274, 10.322], [7.734, 7.048, 6.057], [4.732, 4.812, 13.499], [8.489, 4.04, 10.447], [0.073, 2.692, 13.83], [10.294, 7.614, 19.161], [1.974, 4.959, 12.509], [1.738, 0.889, 10.722], [10.331, 5.324, 7.669], [5.104, 2.209, 10.2], [0.876, 5.107, 10.088], [8.745, 2.765, 9.45], [6.051, 2.731, 12.631], [3.7, 4.014, 5.99], [6.005, 8.734, 9.198], [7.344, 2.889, 18.663], [1.609, 7.301, 23.296], [5.107, 0.618, 24.824], [-0.141, 0.931, 22.998], [5.106, 3.425, 24.762], [2.702, 8.59, 15.103], [8.61, 2.05, 23.291], [1.644, 0.695, 19.233], [6.725, 5.484, 16.798], [1.607, 0.618, 24.819], [1.172, 6.243, 19.292], [2.648, 2.435, 18.854], [5.11, 8.678, 24.77], [5.11, 7.302, 23.301], [8.838, 0.8, 17.149], [6.632, 8.336, 15.95], [3.36, 9.966, 24.396], [1.556, 7.368, 21.163], [-0.139, 9.968, 24.394], [3.52, 3.464, 16.04], [3.358, 0.932, 23.004], [8.609, 5.865, 24.821], [5.104, 5.864, 24.824], [6.863, 8.71, 22.819], [0.517, 5.432, 16.038], [-0.141, 6.184, 23.002], [8.526, 1.171, 19.149], [2.926, 7.58, 18.985], [1.607, 5.864, 24.817], [3.358, 6.185, 23.001], [1.605, 3.425, 24.757], [6.858, 6.186, 23.009], [7.653, 7.754, 13.3], [3.352, 3.454, 22.807], [-0.144, 4.714, 24.386], [1.712, 4.636, 17.736], [-0.142, 8.705, 22.816], [1.931, 4.72, 20.614], [3.378, 3.435, 20.627], [3.355, 4.715, 24.388], [5.108, 2.05, 23.295], [8.585, 2.517, 20.992], [5.658, 5.142, 20.96], [6.86, 9.968, 24.4], [5.17, 2.408, 21.046], [1.608, 2.05, 23.288], [6.667, 6.827, 20.465], [1.612, 8.676, 24.765], [8.607, 3.426, 24.76], [-0.146, 3.456, 22.803], [2.563, 8.307, 17.044], [0.098, 3.399, 20.664], [10.14, 8.648, 20.734], [6.648, 0.213, 19.061], [6.857, 3.459, 22.809], [6.859, 0.935, 23.01], [8.61, 8.677, 24.773], [9.337, 4.649, 17.316], [5.006, 7.731, 21.129], [6.857, 4.715, 24.393], [6.736, 3.548, 20.635], [3.192, 8.603, 20.662], [9.11, 10.188, 20.194], [8.614, 0.619, 24.821], [2.889, 4.388, 14.164], [1.786, 2.159, 21.151], [4.825, 1.795, 17.978], [9.692, 1.545, 14.586], [-0.03, 1.922, 19.179], [3.367, 8.708, 22.814], [2.217, 5.86, 15.103], [8.61, 7.304, 23.301], [7.4, 4.887, 12.764], [10.131, 4.986, 19.778], [6.319, 0.96, 16.032], [4.71, 9.713, 17.003], [7.777, 4.42, 17.764], [7.652, 10.331, 14.569], [8.26, 1.412, 15.687], [5.85, 9.934, 15.566], [9.581, 5.971, 12.058], [4.355, 6.987, 16.754], [10.048, 8.482, 13.724], [7.55, 5.23, 19.294], [1.786, 10.028, 17.692], [7.858, 2.96, 15.986], [1.432, 9.834, 20.632], [3.782, 10.382, 19.648], [4.21, 4.386, 18.792], [8.472, 7.397, 21.198], [5.065, 0.297, 18.456], [9.214, 6.904, 13.494], [8.506, 9.312, 13.432], [5.974, 7.079, 16.989], [0.815, 3.67, 14.9], [1.088, 7.006, 17.169], [3.156, 3.678, 17.675], [4.723, 9.932, 14.264], [9.526, 6.002, 14.919]]}, "run_times": ["melt and quench of 2 cells with the learned potential PET-MAD, 64 runs (171 atoms): 2,425 to 5,981 s each on 4 vCPUs (AMD EPYC, Intel Xeon).", "r²SCAN relaxation, 128 runs (171 atoms): 120 to 1,253 s each on 16 vCPUs (AMD EPYC, Intel Xeon).", "HSE06 single point, 4 runs (171 atoms): 640 to 1,909 s each on 16 vCPUs (AMD EPYC, Intel Xeon)."]}